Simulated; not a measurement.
{"formula": "LiPN2", "space_group": "P4_32_12", "property": "spin–orbit splittings at the band edges", "method": {"name": "r²SCAN with spin–orbit coupling", "program": "dft", "known_error": "In our tests on 11 semiconductors with no atom heavier than tellurium, r²SCAN's split-off energies were typically 5% under the measured ones (in Carrier and Wei, arXiv:cond-mat/0403409), while its gaps are usually too narrow, and its spin splittings have had only one test against measurement (Sakano et al., arXiv:1205.3005)."}, "notes": ["The bands, and so the gap, were made self-consistent with spin–orbit coupling, with no atom moved.", "Coordinates of k are in the reciprocal axes of the conventional cell.", "The remaining notes are on the crystal's structure and ground state.", "The gap in r²SCAN is typically 20 to 30% too narrow, by our tests."], "structure": {"cell": {"a": 4.829, "c": 6.44}, "sites": [["Li", "4a", 0.1998, 0.1998, 0], ["P", "4a", 0.8137, 0.8137, 0], ["N", "8b", 0.1474, 0.7754, 0.0409]], "relaxed_in": "r²SCAN", "starting_structure": "a calculated one from the Open Quantum Materials Database"}, "values": {"r²SCAN_gap_without_the_coupling_eV": 5.0, "r²SCAN_gap_with_the_coupling_eV": 4.99, "valence_top_at": "Γ", "conduction_bottom_at": "near k = (0, 0, 0.19)", "valence_spin_splitting_meV": 0, "valence_spin_splitting_coefficient_α_eV_Å": "under 0.05", "conduction_spin_splitting_meV": 12}, "ground_state": {"method": "r²SCAN", "program": "dft", "energy_above_hull_meV_per_atom": 19, "magnetic_order": "none"}, "notes_on_the_results": {"notes": ["Without the coupling, neither edge is a threefold level that lies clear of the other bands, so no split-off energy is given.", "Spins at the valence edge: the band's two branches lie within 1 meV of each other. Near Γ they have no splitting that is linear in k, or one with a coefficient under 0.05 eV Å.", "Spins at the conduction edge: the band's two branches lie 12 meV apart. The edge lies 0.183 Å⁻¹ from Γ, where time reversal makes them meet, and 200 meV lower than the band there. That is more than the splitting, so the edge has been moved by something else, and no linear coefficient describes it.", "The remaining notes are on the crystal's structure and ground state.", "The crystal lies 19 meV per atom above another structure of this formula, a measured one (COD 1540914) in space group I-42d."]}, "run_times": {"this_property": ["r²SCAN+SOC single point with band energies (16 atoms, 64 k-points, with a search for the band edges over many further k-points): 42 s on 16 vCPUs (Intel Xeon)."]}}